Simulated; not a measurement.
{"property": "capture of carriers at a defect's level", "host": "Hf₀.₅Zr₀.₅O₂ in hafnia's polar orthorhombic form, with Hf and Zr in alternate (001) planes", "formula": "HfZrO4", "space_group": "Pc", "defect": "N on a site of O next to W on a site of Hf", "symbol": "N_O–W_Hf", "level": "(+1/0)", "lies_on": "site 2 of O's 4 kinds (2 Hf and 1 Zr at a mean 2.11 Å in the crystal)", "series": ["Capture at the levels of N_O–W_Hf in Hf₀.₅Zr₀.₅O₂ in hafnia's polar orthorhombic form, with Hf and Zr in alternate (001) planes", "Capture at the (+1/0) level of N_O in Hf₀.₅Zr₀.₅O₂ in hafnia's polar orthorhombic form, with Hf and Zr in alternate (001) planes, alone and with a neighbouring defect", "Capture at the (+1/0) level of W_Hf in Hf₀.₅Zr₀.₅O₂ in hafnia's polar orthorhombic form, with Hf and Zr in alternate (001) planes, alone and with a neighbouring defect"], "method": "Every value is calculated by DFT, and not measured, in our plane-wave PAW DFT code. Each is under its method's name: the screened hybrid HSE06; DD-r²SCAN, which is r²SCAN with a share of 1/ε∞ = 0.205 of unscreened exact exchange; the middle-range hybrid HISS; or plain r²SCAN, whose gap is too narrow. The cell has 144 sites, on r²SCAN's lattice, with one mean-value k-point and smooth cutoffs centred on 510 eV (HSE06 and HISS) and 540 eV (DD-r²SCAN and r²SCAN). Each charge's start came from a search of many sites, shapes and spins in r²SCAN and HSE06, on an earlier build. HSE06 relaxed those starts. To find two states that a downhill path joins, one charge's structure is then given the other charge and relaxed. Each method relaxed both states at those spins, and followed each along the line through the minima, with closed shells kept unpolarised. Lower electronic states were searched for at both minima's structures, and not at the other points. The points take a looser SCF tolerance than the default, which moved a test's energy by under 0.2 meV. Where the carrier leaves its orbital on the defect, the difference of the two curves is extended as a straight line. Levels have Kumagai and Oba's correction (Phys. Rev. B 89, 195205), and count from that method's own band edges. The ions beyond the cell are added, as a second vibration that a point charge displaces, to the relaxation energies, Huang–Rhys factors, light, barriers and cross-sections. Cross-sections follow Alkauskas, Yan and Van de Walle (Phys. Rev. B 90, 075202), on each method's anharmonic curves. All take HSE06's electron–phonon coupling with the bands within 26 meV of the edge, uncorrected for the cell's charge, and a point charge's Sommerfeld factor at HSE06's harmonic mean mass. That analysis is by our own code. There is no spin–orbit coupling, dispersion term, vibrational entropy or narrowing of the gap by vibrations.", "lab_check": {"result": "This kind missed most of the marks that were set before it was compared with measurements. Only its levels passed. The figures are HSE06's, mostly for Si, Ge and GaN, and no gate oxide or silicon nitride was checked.", "levels": "Passed in HSE06 and DD-r²SCAN, and missed in the other two. 55 of 57 were found, and missed by 0.13 eV on average (10% of the gap), and by up to 0.67. DD-r²SCAN's missed by 0.13, HISS's by 0.18 and r²SCAN's by 0.28. Differences within a host missed by 0.14 eV, which is 90% of their mean size, though those over 0.2 eV had the right sign in 93% of pairs. The only three in oxides (Ga₂O₃ and ZnO) were all about 0.4 eV too shallow (34 to 71% of their depth). HSE06's gaps of GaN and AlN are 8% too narrow, and the other hybrids' 5 to 16% too wide. Oxides' gaps may be further off.", "relaxation_energies": "Missed. 20 were too large by 0.17 eV on average (53% of the measured mean), as an offset and not a factor, and the other hybrids' were larger still. In GaN about 0.07 eV of that comes from how the measured ones are defined. Changes within a host were good to 28%, and those over 0.1 eV had the right sign in 96% of pairs. Ten phonon energies were 37% too low, largely as they leave out the ions beyond the cell.", "light": "Missed. All 16 energies were too low, by 0.45 eV on average (17%; DD-r²SCAN's missed by 12% and HISS's by 11%) and by up to 1.3 in ZnO, though changes over 0.2 eV within a host all had the right sign. Ten widths in GaN were within 11% on average, but their order was unreliable.", "cross_sections": "Missed badly. 30 of 44 got a value. The 16 that release under three times their relaxation energy were off by a median factor of 10, and by up to 10⁵. The other 14 were off by a median factor of about 6,000, and by up to 10¹⁰ or more, nearly all too low, as were all 7 at attractive centres.", "barriers": "Missed. The cross-sections' own had a value for only 11, which missed by 0.02 eV on average, or as much as their size. Of the 16 classical barriers on the curves, 8 were under 0.1 eV, and the rest were 0.12 to 2.3 eV. So a high barrier or a small cross-section here doesn't show that the real capture is slow."}, "known_error": "A random sample, of 69 levels of 25 defects, was repeated in HSE06 in a cell about twice as large, at one k-point. In gaps over 2 eV the levels moved by 0.3% of the gap on average, the relaxation energies by 1.5% of their mean and the barriers by 5% of theirs. In narrower gaps those were 1.3%, 7% and 27%, the last mostly in a few cases. Cross-sections typically moved under twofold, but at worst by over 10⁵ (in Ge). By the later, fuller set of those repeats, about one in nine distances between the minima, and one in seven Huang–Rhys factors, moved by 10% or more. Searching 26 crossings in all coordinates changed their barriers by about 20% of their mean, and lowered 5 by over 0.1 eV. In a small cell, VASP's HSE06 repeated 172 sums of the two relaxation energies to 0.3% of their mean in the wider gaps, and to 0.5% in the narrower. In one more it ended in another electronic state, and was 55% higher. A barrier that rests on an extended curve is rough. Searching 61 defects again, with three times the random moves, found a lower state at 7 of their 183 stable charges (4%).", "definitions": "Q is the mass-weighted distance along the straight line from the higher charge's minimum (x = 0) to the lower's (x = 1). A charge's relaxation energy is its energy at the other's structure above its own minimum. Its phonon energy is from the cell's curvature along Q about that minimum, and its Huang–Rhys factor counts the phonons in its relaxation. A barrier on the curves is the least classical energy at which the two states meet, with the carrier at its band's edge. Tunnelling or a crossing off the line can make a real activation energy far lower, and a repulsive centre's field adds to it. Marcus's is (released − λ)²/4λ, for the mean relaxation energy λ, where the two are within twofold. A capture is inverted if it releases more than the final charge's relaxation energy. Light's energies are vertical ones, between the level and that band's edge. They're given where they lie in the gap and both charges keep the carrier on the defect, and don't show that it glows. A width is at half height, for a Gaussian. It takes one vibration along the line for all those in the cell, and so is narrower than they would give wherever soft and stiff ones both take part. A cross-section is for direct capture by many phonons alone, into one final structure, and is the coefficient over √(3kT/m), with the density-of-states mass. It leaves out capture through excited or hydrogen-like states, other vibrations, Auger capture and light, so a real one can be far larger. The carrier is taken to be in its band, though many oxides trap holes by themselves. A host's atom between the sites, with an empty site beside it, has sometimes just swung aside by about 1 Å, with its bonds whole. A small v is a vacancy.", "notes_with_values_in_HSE06_unless_they_name_another_method": ["In this host HSE06 traps a hole with no defect, about 0.35 eV from its band's edge. So a defect binds one only by as much as its level is deeper than that."], "band_gap_eV": {"HSE06": 5.62, "DD-r²SCAN": 6.33, "HISS": 6.49, "r²SCAN": 4.47}, "level_above_valence_band_eV": {"HSE06": 3.66, "DD-r²SCAN": 3.93, "HISS": 4.08, "r²SCAN": 3.03}, "distance_between_the_minima_u½Å": {"HSE06": 3.52, "DD-r²SCAN": 3.48, "HISS": 3.48, "r²SCAN": 3.38}, "longest_move_of_an_atom_Å": {"HSE06": 0.3, "DD-r²SCAN": 0.29, "HISS": 0.3, "r²SCAN": 0.28}, "part_of_each_relaxation_energy_from_ions_beyond_the_cell_eV": 0.29, "states": [{"charge": 1, "net_spin_μB": 0, "structure_in_HSE06": "One N lies on a 3-fold site of O, with 1 W at 1.74 Å, 1 Hf at 2.32 Å, 1 Zr at 2.35 Å and 9 O at 2.62 to 3.01 Å. One W lies on a 7-fold site of Hf, with 1 N at 1.74 Å and 6 O at 1.98 to 2.36 Å. Those two atoms are 1.74 Å apart. Only an atom's twelve nearest neighbours are counted, and others may be as near as the last.", "relaxation_energy_eV": {"HSE06": 1.05, "DD-r²SCAN": 1.07, "HISS": 1.11, "r²SCAN": 0.99}, "phonon_energy_meV": {"HSE06": 27, "DD-r²SCAN": 27, "HISS": 28, "r²SCAN": 27}, "Huang_Rhys_factor": {"HSE06": 32.0, "DD-r²SCAN": 32.0, "HISS": 33.0, "r²SCAN": 30.0}}, {"charge": 0, "net_spin_μB": 1, "structure_in_HSE06": "One N lies on a 3-fold site of O, with 1 W at 1.77 Å, 1 Hf at 2.26 Å, 1 Zr at 2.32 Å and 7 O at 2.67 to 2.92 Å. One W lies on a 7-fold site of Hf, with 1 N at 1.77 Å and 5 O at 1.99 to 2.30 Å. Those two atoms are 1.77 Å apart.", "relaxation_energy_eV": {"HSE06": 1.09, "DD-r²SCAN": 1.14, "HISS": 1.22, "r²SCAN": 0.93}, "phonon_energy_meV": {"HSE06": 24, "DD-r²SCAN": 25, "HISS": 26, "r²SCAN": 23}, "Huang_Rhys_factor": {"HSE06": 37.0, "DD-r²SCAN": 38.0, "HISS": 40.0, "r²SCAN": 32.0}}], "electron_capture": {"reaction": "N_O–W_Hf(+1) + e⁻ → N_O–W_Hf(0)", "centre": "attractive", "energy_released_eV": {"HSE06": 1.96, "DD-r²SCAN": 2.4, "HISS": 2.42, "r²SCAN": 1.44}, "Marcus's_barrier_eV": {"HSE06": 0.19, "DD-r²SCAN": 0.38, "HISS": 0.33, "r²SCAN": 0.06}, "emitted_light_eV": {"HSE06": 0.87, "DD-r²SCAN": 1.26, "HISS": 1.19, "r²SCAN": 0.5}, "its_width_at_0_K_eV": {"HSE06": 0.46, "DD-r²SCAN": 0.48, "HISS": 0.49}, "absorbed_light_that_frees_the_carrier_eV": {"HSE06": 3.01, "DD-r²SCAN": 3.47, "HISS": 3.53, "r²SCAN": 2.43}, "doubts_on_the_cross_section": "An attractive centre often captures much faster through its hydrogen-like states.", "direct_multiphonon_cross_section_at_300_K_cm²": {"HSE06": 1e-16, "DD-r²SCAN": 6.8e-19, "HISS": 3.1e-18, "r²SCAN": 3.4e-15}, "its_range_among_the_hybrids_in_decades": 2.2, "in_HSE06": {"coupling_eV_per_u½Å": 0.01, "coupling_taken_at": "N_O–W_Hf(0)", "Sommerfeld_factor_at_300_K": 9.2, "coefficient_at_300_K_cm³_per_s": 9e-10, "cross_section_cm²": {"150 K": 8e-17, "450 K": 1.7e-16}, "its_activation_energy_near_300_K_eV": 0.03}}, "hole_capture": {"reaction": "N_O–W_Hf(0) + h⁺ → N_O–W_Hf(+1)", "centre": "neutral", "energy_released_eV": {"HSE06": 3.66, "DD-r²SCAN": 3.93, "HISS": 4.08, "r²SCAN": 3.03}, "barrier_on_the_curves_eV": {"HSE06": "over 2.5", "DD-r²SCAN": "over 2.5", "HISS": "over 2.5"}, "Marcus's_barrier_eV": {"HSE06": 1.57, "DD-r²SCAN": 1.8, "HISS": 1.81, "r²SCAN": 1.11}, "emitted_light_eV": {"HSE06": 2.61, "DD-r²SCAN": 2.86, "HISS": 2.96, "r²SCAN": 2.04}, "its_width_at_0_K_eV": {"HSE06": 0.45, "DD-r²SCAN": 0.46, "HISS": 0.46, "r²SCAN": 0.45}, "absorbed_light_that_frees_the_carrier_eV": {"HSE06": 4.75, "DD-r²SCAN": 5.07, "HISS": 5.3, "r²SCAN": 3.96}, "doubts_on_the_cross_section": "In HSE06 the capture releases over three times its relaxation energy, where one vibration gives far too little, and other routes usually take over.", "direct_multiphonon_cross_section_at_300_K_cm²": {"HSE06": "under 1e-24", "DD-r²SCAN": "under 1e-24", "HISS": "under 1e-24", "r²SCAN": "under 1e-24"}, "in_HSE06": {"coupling_eV_per_u½Å": 0.0053, "coupling_taken_at": "N_O–W_Hf(+1)", "Sommerfeld_factor_at_300_K": 1.0}}, "agreement_between_methods": {"the_level_lies": {"in the gap's upper half": "HSE06, DD-r²SCAN, HISS and r²SCAN"}, "the_lower_barrier_on_the_curves_is": {"the electron's": "HSE06, DD-r²SCAN, HISS and r²SCAN"}, "the_electron's_capture_is": {"inverted": "HSE06, DD-r²SCAN, HISS and r²SCAN"}, "the_hole's_capture_is": {"inverted": "HSE06, DD-r²SCAN, HISS and r²SCAN"}, "range_of_λ_among_the_hybrids_as_percent_of_its_mean": 9}, "atoms_in_HSE06": {"orbital_that_takes_the_carrier": "By Löwdin's projections at x = 0.5 and one k-point, which can make like atoms differ, it has 68% on W1 (mostly d), and 1% on the half of the atoms that is furthest from the defect.", "bonds_and_near_distances_that_change_most_Å_from_+1_to_0": ["O5–W1 2.278 → 2.765", "O5–Zr3 2.255 → 2.137", "O3–W1 2.003 → 2.121", "Zr2–O5 2.128 → 2.026", "O2–W1 2.000 → 2.088", "Hf2–O5 2.105 → 2.025"], "columns": "atom | place at x = 0, in Å from the defect's middle | move to x = 1, in Å | moments at x = 0 and 1, in μB | Bader charges likewise", "nearest_atoms": ["N1 | -0.41 0.70 -0.33 | -0.03 0.00 0.02 | 0.00 -0.04 | -1.33 -1.46", "W1 | 0.41 -0.70 0.33 | 0.14 0.11 0.08 | 0.00 0.80 | 2.98 2.65", "O1 | 0.91 0.17 2.04 | 0.04 0.04 0.15 | 0.00 0.04 | -1.29 -1.31", "O2 | 1.34 -1.98 -0.89 | 0.02 -0.04 0.02 | 0.00 0.03 | -1.31 -1.35", "O3 | -0.84 -1.70 1.53 | -0.03 -0.04 -0.05 | 0.00 0.03 | -1.32 -1.36", "O4 | 2.16 0.17 -0.28 | 0.09 0.03 -0.04 | 0.00 0.03 | -1.32 -1.33", "O5 | -1.17 -1.79 -0.90 | -0.17 -0.18 -0.16 | 0.00 0.02 | -1.34 -1.34", "Hf1 | -2.25 1.93 0.38 | 0.02 -0.03 -0.01 | 0.00 0.00 | 2.76 2.76", "Zr1 | 0.12 1.94 -2.25 | -0.01 -0.03 0.03 | 0.00 0.00 | 2.72 2.72", "O6 | 1.72 -2.17 1.62 | 0.02 0.05 0.02 | 0.00 0.00 | -1.37 -1.37", "O7 | -1.15 3.20 -0.92 | 0.00 0.00 0.01 | 0.00 0.00 | -1.39 -1.39", "O8 | -3.09 0.25 -0.39 | -0.02 -0.01 0.00 | 0.00 0.00 | -1.37 -1.38", "Zr2 | -2.53 -0.77 -2.19 | -0.02 -0.02 -0.01 | 0.00 0.00 | 2.75 2.74", "Zr3 | 0.09 -3.15 -2.19 | -0.02 0.02 0.02 | 0.00 0.01 | 2.75 2.75", "Hf2 | -2.21 -3.13 0.34 | -0.02 0.00 -0.01 | 0.00 0.01 | 2.78 2.78"]}, "curves_in_HSE06": {"columns": "x | Q in u½Å | the cell's energy in eV above its own minimum, of N_O–W_Hf(+1) | of N_O–W_Hf(0). Brackets mark a point that the curve leaves out, as one charge's electrons are changing their state there or before it, and a dash one that wasn't obtained.", "points": ["-1.14 | -4.00 | 2.678 | –", "-0.91 | -3.20 | 1.464 | –", "-0.66 | -2.32 | 0.654 | (2.286)", "-0.39 | -1.38 | 0.200 | 1.546", "0.00 | 0.00 | 0.000 | 0.802", "0.25 | 0.88 | 0.060 | 0.462", "0.50 | 1.76 | 0.218 | 0.210", "0.75 | 2.64 | 0.455 | 0.053", "1.00 | 3.52 | 0.761 | 0.000", "1.41 | 4.95 | 1.407 | 0.142", "1.83 | 6.46 | 2.297 | 0.595", "2.29 | 8.06 | 3.484 | 1.386", "2.79 | 9.82 | 5.064 | 2.581"]}, "host_crystal": {"primitive_cell_Å": ["0.0000 5.0511 0.0000", "-0.0077 0.0000 5.0781", "5.2654 0.0000 -0.0080"], "supercell_matrix": [[-2, 1, -1], [1, -2, -1], [-1, -2, 1]], "nearest_image_Å": 12.5, "means_over_directions_in_r²SCAN": {"optical_permittivity": 4.88, "static_permittivity": 23.6, "mean_longitudinal_optical_phonon_meV": 83}, "masses_of_one_band_and_valley_in_HSE06": {"electron": {"density_of_states": 1.8, "harmonic_mean": 1.8}, "hole": {"density_of_states": 2.5, "harmonic_mean": 1.7}}}, "run_times": ["HSE06 relaxation and search for lower electronic states in our DFT code, 3 runs (144 atoms): 30 to 33 s each on one H100.", "HSE06 in our DFT code: both charges' relaxations, the points of both curves, and the searches for lower electronic states (144 atoms): 270 s on one H100.", "HSE06 relaxation of the perfect supercell, and band edges in the primitive cell, in our DFT code (144 atoms): 24 s on one H200.", "HSE06 electron–phonon couplings with the band edges in our DFT code (144 atoms): 144 s on one H100.", "DD-r²SCAN in our DFT code: both charges' relaxations, the points of both curves, and the searches for lower electronic states (144 atoms): 267 s on one H100.", "DD-r²SCAN relaxation of the perfect supercell, and band edges in the primitive cell, in our DFT code (144 atoms): 24 s on one H200.", "HISS in our DFT code: both charges' relaxations, the points of both curves, and the searches for lower electronic states (144 atoms): 356 s on one H100.", "HISS relaxation of the perfect supercell, and band edges in the primitive cell, in our DFT code (144 atoms): 34 s on one H200.", "r²SCAN in our DFT code: both charges' relaxations, the points of both curves, and the searches for lower electronic states (144 atoms): 1,097 s on 32 vCPUs (AMD EPYC 9755).", "r²SCAN relaxation of the perfect supercell, and band edges in the primitive cell, in our DFT code (144 atoms): 17 s on 32 vCPUs (AMD EPYC)."]}